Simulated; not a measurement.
{"material": "amorphous SiO₂/largely crystalline HfO₂ with an oxide layer of 50% Pb and 50% Ti", "family": "dipole layers between amorphous silica and largely crystalline hafnia", "design": {"dopant": "Ti", "codopant": "Pb", "share": 50}, "added_cations_1e14_per_cm2": {"Pb": 3.63, "Ti": 3.63}, "method": "Learned potentials made this structure. NEP89 quenched the two films, and PET-MAD relaxed them, and then, with every mass set to 25 u, melted the middle of the stack at 5000 K, held it at 3200 K for 4.5 ps, cooled it to 1400 K in 9 ps and then to 100 K, and relaxed it. r²SCAN at 500 eV (PAW, Γ point, dipole correction) then relaxed it for up to 12 steps, towards 0.12 eV/Å. Atoms tagged 0 stayed where the potentials put them, and those tagged 2 moved as one body. The undoped stacks' and crystalline oxides' values were calculated beforehand in the DFT code, with the same PAW files. A threshold shift is the vacuum step of a blank, which is the same stack with a layer of HfO₂, less this stack's.", "check_against_measurements": "This method missed its check: for six elements, differences between mean shifts were 0.32 V off, where 0.25 was allowed and predicting no change gives 0.44. That supports a large change's direction, and not its size. The other quantities are unchecked. No measured shift was compared for Pb. Measured with Ti alone, in other stacks: about +0.25 V for 1 nm of its oxide (Maeng et al., Applied Physics Letters 96, 082905, 2010).", "limits": "There is no silicon channel, gate metal or fixed charge, and the layer was put at the interface by hand. The potentials have no explicit long-range electrostatics. PET-MAD's energies favour large dipoles more than r²SCAN's do, so it probably exaggerates differences between layers. The slab's free faces can set its gap. The melt's height is fixed by an assumed volume for each oxide, which the added thickness mostly repeats.", "note": "This is one small glass. Its step scatters from glass to glass by 0.6 to 1.2 V, depending on the layer, so only the mean of many is a prediction. A state's shares are as the DFT code divides it among the atoms, and another division would give other shares.", "zero_of_the_shifts": "The blank only adds HfO₂ to HfO₂, which should shift nothing, yet its vacuum step lies 0.26 ± 0.05 V from that of the stack with no layer, for an unknown cause. So the zero of these shifts is unsure by about that much, and those from the blank were mostly more negative than the measured ones.", "threshold_shift_of_all_cells_V": {"mean": -0.456, "standard_error": 0.061, "cells": 127, "mean_from_the_stack_with_no_layer": -0.196}, "r2SCAN": {"vacuum_step_hafnia_less_silica_eV": -1.637, "slab_gap_eV": 3.113, "highest_filled_state_shares": {"O": 0.8, "Si": 0.03, "Hf": 0.01, "Ti": 0.0, "Pb": 0.16}, "lowest_empty_state_shares": {"O": 0.21, "Si": 0.01, "Hf": 0.04, "Ti": 0.74, "Pb": 0.01}, "threshold_shift_V": 0.903, "largest_force_left_eV_per_angstrom": 0.1, "dopants": {"Pb": {"effective_coordination_number": 3.99, "oxygen_bond_angstrom": 2.377, "share_of_its_oxygens_on_Si": 0.31, "share_of_its_oxygens_on_Hf": 0.69}, "Ti": {"effective_coordination_number": 4.26, "oxygen_bond_angstrom": 1.88, "share_of_its_oxygens_on_Si": 0.31, "share_of_its_oxygens_on_Hf": 0.62}}, "Si_O_Si_bridges": 41, "oxygens_on_one_Si": 14, "O_O_bonds": 0}, "structure_from_the_learned_potentials": {"cell_angstrom": [10.5, 10.5, 29.0], "elements": "O O Si O O O O O O O Si O O O Si Si O O Si Si O O Si Si O O Si O Si Si O Si Si Si Si Si O Si Si O Si O Si O O O O O Si O O O O O O Si O O O O O O O Si O O Si O O O O O O Hf Hf Hf O O O Hf O O O O O Hf O O O Hf Hf Hf O O O Hf O O O O O Hf O O O O O O O Hf O O O O Hf O Hf O O Hf Hf O O O Hf O O O O O Hf O Hf Hf Hf Hf O Hf O O O Hf O Hf Ti O Pb O O Pb O O Ti Pb O Ti Pb O Ti O O O O O", "tags": "10100010110100101111011010000011100011111111101011110000100000100001011122112221211122111112122221211212212122121111121221112222222111121112222111111111111111111111", "positions_angstrom": [[8.222, 8.692, 9.943], [10.096, 2.97, 5.989], [8.864, 0.633, 17.731], [10.276, 7.886, 8.112], [8.275, 9.634, 7.468], [0.673, 5.413, 7.23], [6.463, 6.715, 10.239], [6.567, 9.819, 5.324], [0.251, 4.145, 10.716], [7.681, 7.775, 16.84], [7.968, 6.648, 6.338], [5.794, 9.111, 11.182], [10.433, 0.871, 7.533], [6.603, 4.826, 8.33], [7.772, 7.83, 13.957], [10.237, 1.318, 5.978], [10.064, 4.268, 16.392], [9.324, 8.312, 14.162], [3.344, 3.66, 14.602], [1.215, 5.422, 10.982], [8.426, 7.992, 5.482], [1.946, 0.503, 12.249], [4.018, 4.131, 11.535], [3.906, 7.888, 7.888], [1.079, 6.397, 9.69], [9.047, 0.356, 5.354], [1.273, 0.52, 8.364], [5.052, 3.951, 6.508], [8.095, 9.594, 5.856], [8.754, 8.41, 8.42], [2.116, 4.718, 14.948], [4.3, 9.326, 10.568], [3.477, 1.805, 9.738], [2.573, 0.771, 5.824], [4.541, 2.48, 6.959], [5.128, 10.182, 5.989], [3.849, 9.746, 14.213], [10.103, 9.521, 13.382], [7.041, 8.052, 10.903], [7.652, 7.713, 12.339], [6.662, 5.136, 9.941], [4.467, 3.656, 15.769], [1.546, 9.754, 11.251], [3.624, 2.626, 11.105], [0.341, 8.977, 12.007], [2.347, 10.496, 7.26], [5.468, 4.449, 10.856], [4.578, 6.407, 7.739], [9.366, 3.602, 10.028], [8.974, 2.182, 10.624], [4.097, 0.346, 10.087], [8.131, 4.653, 10.406], [7.896, 7.128, 7.907], [5.435, 1.147, 6.671], [3.135, 2.264, 6.163], [9.962, 4.317, 6.951], [9.259, 0.328, 13.146], [4.354, 2.448, 8.565], [2.32, 7.533, 7.649], [6.473, 6.124, 5.98], [8.878, 5.3, 6.228], [1.109, 0.936, 5.144], [4.261, 8.339, 9.339], [0.96, 6.769, 8.124], [9.624, 3.639, 8.398], [4.681, 8.892, 6.874], [5.628, 5.337, 7.131], [1.964, 1.785, 9.14], [3.78, 10.468, 5.065], [6.771, 9.022, 14.442], [2.951, 8.884, 11.383], [1.131, 10.006, 9.676], [5.883, 5.706, 21.925], [7.138, 2.204, 23.506], [3.586, 3.894, 18.608], [6.18, 2.243, 19.899], [8.606, 5.708, 22.111], [5.883, 2.205, 21.924], [5.846, 0.455, 23.881], [3.804, 0.505, 18.148], [5.844, 7.461, 23.88], [5.296, 9.464, 18.004], [9.961, 0.079, 16.644], [7.765, 5.857, 18.358], [0.591, 3.957, 23.872], [9.722, 7.457, 22.399], [1.034, 7.195, 15.853], [4.748, 4.003, 20.298], [1.936, 7.099, 19.949], [0.71, 2.275, 19.759], [5.265, 9.304, 15.639], [7.14, 9.203, 23.506], [4.758, 0.52, 20.13], [3.358, 2.207, 22.12], [5.886, 9.202, 21.922], [9.72, 3.956, 22.398], [0.592, 0.456, 23.873], [0.905, 9.778, 14.421], [8.608, 9.206, 22.112], [9.629, 2.031, 18.397], [8.379, 9.756, 18.552], [4.47, 7.459, 22.41], [0.131, 0.405, 20.223], [8.287, 7.455, 23.929], [3.032, 3.957, 23.932], [7.344, 4.154, 16.512], [5.844, 3.959, 23.881], [9.975, 3.952, 20.137], [8.285, 3.957, 23.924], [1.882, 9.205, 23.506], [2.369, 10.074, 16.654], [0.59, 7.456, 23.873], [9.953, 7.475, 20.319], [1.983, 4.156, 19.939], [6.212, 5.825, 19.837], [7.446, 6.355, 14.613], [6.128, 2.39, 16.092], [0.634, 5.701, 21.916], [5.003, 2.38, 18.2], [1.884, 5.704, 23.505], [7.139, 5.707, 23.506], [4.881, 0.742, 16.228], [2.414, 2.07, 18.572], [2.764, 2.131, 14.425], [9.721, 0.457, 22.4], [3.355, 9.209, 22.12], [3.031, 0.457, 23.935], [3.356, 5.708, 22.119], [0.63, 2.204, 21.918], [8.287, 0.455, 23.928], [4.472, 0.457, 22.411], [2.658, 9.719, 19.218], [6.572, 6.196, 16.532], [0.974, 9.028, 19.889], [6.393, 9.527, 19.77], [4.472, 3.959, 22.409], [7.331, 3.818, 19.581], [8.909, 4.157, 18.206], [4.801, 7.314, 20.254], [0.632, 9.202, 21.918], [8.604, 2.206, 22.112], [1.884, 2.206, 23.504], [3.03, 7.457, 23.933], [8.842, 7.677, 18.487], [0.865, 5.682, 19.945], [0.246, 8.554, 18.04], [2.323, 6.86, 13.75], [7.334, 0.709, 20.2], [4.999, 7.363, 16.003], [7.589, 1.238, 12.1], [5.152, 5.473, 18.138], [7.284, 7.699, 19.86], [1.035, 5.437, 16.437], [8.601, 4.108, 14.46], [7.523, 1.352, 17.18], [2.482, 0.376, 14.013], [3.585, 7.514, 18.291], [7.006, 2.409, 14.349], [0.793, 9.306, 16.392], [2.386, 5.155, 17.584], [2.844, 5.101, 11.004], [0.842, 6.061, 12.401], [10.322, 5.81, 18.313], [4.011, 4.186, 13.173]]}, "structure_after_r2SCAN": {"cell_angstrom": [10.5, 10.5, 29.0], "elements": "O O Si O O O O O O O Si O O O Si Si O O Si Si O O Si Si O O Si O Si Si O Si Si Si Si Si O Si Si O Si O Si O O O O O Si O O O O O O Si O O O O O O O Si O O Si O O O O O O Hf Hf Hf O O O Hf O O O O O Hf O O O Hf Hf Hf O O O Hf O O O O O Hf O O O O O O O Hf O O O O Hf O Hf O O Hf Hf O O O Hf O O O O O Hf O Hf Hf Hf Hf O Hf O O O Hf O Hf Ti O Pb O O Pb O O Ti Pb O Ti Pb O Ti O O O O O", "tags": "10100010110100101111011010000011100011111111101011110000100000100001011122112221211122111112122221211212212122121111121221112222222111121112222111111111111111111111", "positions_angstrom": [[8.208, 8.778, 9.893], [10.096, 2.97, 5.989], [9.106, 0.955, 17.413], [10.276, 7.886, 8.112], [8.275, 9.634, 7.468], [0.673, 5.413, 7.23], [6.49, 6.759, 10.246], [6.567, 9.819, 5.324], [0.28, 4.166, 10.718], [7.895, 8.041, 16.497], [7.968, 6.648, 6.338], [5.795, 9.116, 11.19], [10.433, 0.871, 7.533], [6.603, 4.826, 8.33], [7.926, 8.044, 13.819], [10.237, 1.318, 5.978], [10.209, 4.614, 16.066], [9.457, 8.517, 14.106], [3.435, 3.864, 14.484], [1.262, 5.433, 10.95], [8.426, 7.992, 5.482], [1.998, 0.624, 12.062], [4.079, 4.17, 11.451], [3.906, 7.888, 7.888], [1.08, 6.419, 9.686], [9.047, 0.356, 5.354], [1.273, 0.52, 8.364], [5.052, 3.951, 6.508], [8.095, 9.594, 5.856], [8.754, 8.41, 8.42], [2.257, 4.962, 14.812], [4.314, 9.335, 10.557], [3.484, 1.809, 9.744], [2.573, 0.771, 5.824], [4.541, 2.48, 6.959], [5.128, 10.182, 5.989], [4.025, 10.012, 13.889], [10.176, 9.717, 13.267], [7.069, 8.117, 10.86], [7.849, 7.859, 12.218], [6.711, 5.189, 9.917], [4.539, 3.885, 15.675], [1.58, 9.807, 11.177], [3.693, 2.642, 11.101], [0.359, 9.071, 11.926], [2.347, 10.496, 7.26], [5.531, 4.471, 10.8], [4.578, 6.407, 7.739], [9.387, 3.653, 10.026], [8.942, 2.262, 10.637], [4.106, 0.346, 10.064], [8.196, 4.759, 10.382], [7.896, 7.128, 7.907], [5.435, 1.147, 6.671], [3.135, 2.264, 6.163], [9.962, 4.317, 6.951], [9.316, 0.508, 13.048], [4.354, 2.448, 8.565], [2.32, 7.533, 7.649], [6.473, 6.124, 5.98], [8.878, 5.3, 6.228], [1.109, 0.936, 5.144], [4.267, 8.336, 9.34], [0.96, 6.769, 8.124], [9.624, 3.639, 8.398], [4.681, 8.892, 6.874], [5.628, 5.337, 7.131], [1.962, 1.778, 9.162], [3.78, 10.468, 5.065], [6.919, 9.274, 14.181], [2.954, 8.899, 11.366], [1.147, 9.966, 9.611], [6.186, 6.038, 21.574], [7.441, 2.536, 23.156], [3.84, 4.208, 18.254], [6.454, 2.546, 19.56], [8.909, 6.04, 21.761], [6.187, 2.536, 21.573], [6.149, 0.787, 23.53], [4.044, 0.836, 17.815], [6.147, 7.793, 23.53], [5.505, 9.757, 17.665], [10.253, 0.445, 16.36], [7.993, 6.164, 18.048], [0.894, 4.288, 23.522], [10.025, 7.788, 22.048], [1.279, 7.51, 15.588], [5.014, 4.316, 19.949], [2.191, 7.446, 19.642], [0.972, 2.602, 19.414], [5.406, 9.578, 15.343], [7.443, 9.535, 23.156], [5.009, 0.832, 19.795], [3.661, 2.539, 21.77], [6.189, 9.533, 21.572], [10.024, 4.288, 22.048], [0.895, 0.788, 23.523], [1.04, 10.007, 14.203], [8.911, 9.537, 21.762], [9.842, 2.359, 18.087], [8.616, 10.053, 18.183], [4.773, 7.791, 22.06], [0.365, 0.737, 19.883], [8.59, 7.786, 23.578], [3.336, 4.288, 23.582], [7.501, 4.431, 16.239], [6.148, 4.29, 23.531], [10.264, 4.291, 19.779], [8.588, 4.288, 23.574], [2.186, 9.537, 23.155], [2.647, 10.394, 16.258], [0.894, 7.788, 23.523], [10.212, 7.808, 19.971], [2.276, 4.433, 19.666], [6.465, 6.136, 19.51], [7.575, 6.539, 14.374], [6.333, 2.684, 15.822], [0.937, 6.032, 21.566], [5.264, 2.67, 17.891], [2.187, 6.036, 23.154], [7.442, 6.038, 23.155], [5.102, 1.036, 15.903], [2.649, 2.4, 18.205], [2.832, 2.358, 14.268], [10.024, 0.789, 22.05], [3.659, 9.541, 21.77], [3.335, 0.789, 23.585], [3.659, 6.04, 21.768], [0.934, 2.536, 21.568], [8.59, 0.787, 23.577], [4.775, 0.789, 22.061], [2.863, 10.066, 18.848], [6.754, 6.462, 16.26], [1.205, 9.359, 19.549], [6.626, 9.817, 19.428], [4.775, 4.291, 22.058], [7.59, 4.132, 19.281], [9.136, 4.472, 17.88], [5.083, 7.671, 19.901], [0.936, 9.533, 21.568], [8.907, 2.537, 21.761], [2.188, 2.538, 23.154], [3.333, 7.788, 23.583], [9.073, 7.985, 18.149], [1.184, 5.981, 19.574], [0.475, 8.857, 17.714], [2.526, 7.043, 13.508], [7.585, 0.999, 19.841], [5.177, 7.637, 15.713], [7.549, 1.302, 12.046], [5.356, 5.794, 17.835], [7.55, 8.012, 19.537], [1.184, 5.789, 16.218], [8.79, 4.376, 14.094], [7.762, 1.659, 16.851], [2.618, 0.598, 13.811], [3.807, 7.829, 17.947], [7.132, 2.697, 14.041], [1.04, 9.623, 16.116], [2.538, 5.541, 17.415], [2.882, 5.092, 10.892], [0.951, 6.101, 12.37], [10.542, 6.144, 17.974], [4.136, 4.35, 13.074]]}, "run_times": ["melt and quench of 2 cells with the learned potential PET-MAD, 64 runs (164 atoms): 3,334 to 6,077 s each on 4 vCPUs (AMD EPYC).", "r²SCAN relaxation, 127 runs (164 atoms): 115 to 1,108 s each on 16 vCPUs (AMD EPYC, Intel Xeon).", "HSE06 single point, 4 runs (164 atoms): 477 to 693 s each on 16 vCPUs (AMD EPYC)."]}